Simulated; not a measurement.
{"formula": "Ba2PdAg", "space_group": "Fm-3m", "property": "orbital make-up of the electronic states", "method": {"name": "r²SCAN, with Löwdin's projections of the states", "program": "our DFT code", "known_error": "In our tests on 61 crystals, our DFT code and VASP agreed within 0.05 eV on a centre and 1 point on a share nine times in ten, but another choice of orbitals often changes a share by 10 to 60% of itself, and typically moves a centre by 0.1 eV, or by 0.3 for an early metal's d and 0.7 for a metal's p."}, "notes": ["Our DFT code projects the states on free atoms' orbitals, made orthogonal by Löwdin's method, and our own script averages over energy, so counts and shares are approximate.", "A shell's centre is the mean energy of the middle 80% of its filled states, over all its element's atoms, and its marks are the means around their 10% and 90% points. Its count includes its share of the bonds, so a formally empty shell has one too.", "Energies are from the Fermi level, and states are counted down to −12 eV, or −17 for Ba 5p. A shell may have gaps between its marks, so its centre is a mean and needn't be a level. Weight in a distant band can pull a mark far out, and the centre too.", "Densities of states are of both spins, and are converged to about 5%, except beside narrow peaks and in dips. Those at the Fermi level are averaged over about 0.1 eV, so beside a steep edge they take in its tail.", "The rest of the states lies in shells that aren't named, such as most elements' outer s, or in no orbital, as between the atoms. Most metals' empty p shells aren't projected on, so their neighbours' counts and shares take in part of that weight.", "The empty d shell of Ba is projected on for the shares, and not for the counts.", "The d shell of Ba is wide enough to take in part of the neighbours' states, so its weight at the Fermi level can be too high.", "These states are calculated without spin–orbit coupling, which would split Ba 5p."], "caution": "The crystal's structure or ground state is in some doubt; see the notes after the results.", "structure": {"cell": {"a": 7.921}, "sites": [["Ba", "8c", 0.25, 0.25, 0.25], ["Pd", "4a", 0, 0, 0], ["Ag", "4b", 0.5, 0.5, 0.5]], "relaxed_in": "r²SCAN", "starting_structure": "a calculated one from the Alexandria database"}, "values": {"filled_shells": {"Ba 5p": {"electrons_per_atom": 6.0, "centre_eV": -14.25, "lower_mark_eV": -14.6, "upper_mark_eV": -13.9}, "Pd 4d": {"electrons_per_atom": 9.7, "centre_eV": -2.52, "lower_mark_eV": -2.8, "upper_mark_eV": -2.2}, "Ag 4d": {"electrons_per_atom": 9.9, "centre_eV": -5.14, "lower_mark_eV": -5.2, "upper_mark_eV": -5.1}}, "states_at_the_fermi_level_per_eV_per_atom": 0.5, "mean_states_per_eV_per_atom_in_ranges_from_the_fermi_level": {"−1.5 to 0 eV": 0.21, "−0.3 to 0 eV": 0.42, "0 to 0.3 eV": 0.68, "0 to 1.5 eV": 0.84}, "shares_at_the_fermi_level_percent": {"Ba 5d": 69, "Pd 4d": 4, "Ag 4d": 1, "the rest": 26}, "states_at_the_fermi_level_per_eV_per_atom_of_its_element": {"Ba 5d": 0.69, "Pd 4d": 0.079, "Ag 4d": 0.019}}, "ground_state": {"method": "r²SCAN", "program": "our DFT code", "energy_above_hull_meV_per_atom": 49, "magnetic_order": "none"}, "notes_on_the_results": {"notes": ["Within 1.5 eV of the Fermi level the density of states, per eV and atom and averaged over about 0.1 eV, is highest (1.52) at the upper end of that range. Within 1.5 eV of the Fermi level it is lowest (0.042) at −1.10 eV.", "The remaining notes are on the crystal's structure and ground state.", "Another structure of this formula, one from OQMD in space group P2_1/m, lies 47 meV per atom below the crystal."]}, "run_times": {"this_property": ["Our DFT code, r²SCAN single point with density of states, 2 runs (4 atoms, 8×8×8 k-mesh, 14×14×14 k-mesh for the density of states): 12 s each on 4 vCPUs (AMD EPYC).", "Of these, the runs added for the analysis of the shells (methods run: r²SCAN) used 48 vCPU-seconds.", "Of these, the runs added for the analysis of the Fermi level (methods run: r²SCAN) used 48 vCPU-seconds.", "A calculation may also rest on runs that weren't added for it."]}}